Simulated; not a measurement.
{"series": "Core levels after adsorption of SiF4 on monoclinic HfO₂(-111)", "what_changes": "how the surface is ended", "about": "These values are gathered from the members' own records, and the series may have further members that aren't given here. A pair of members is compared in the methods that have both. The methods disagree on it if two put it in opposite orders, each by more than any stated margin, and it's otherwise too close to tell if one is within that margin. Signs are counted likewise. A percentage is null where the mean size is within the margin. Agreement between methods doesn't show that they're right.", "quantities": [{"quantity": "Si 2p3/2 binding energy from the clean face's vacuum level, in eV", "methods_and_checks": ["Plane-wave PAW DFT in VASP 6.6.1, as the difference of total energies with and without a core hole, corrected on a surface for the hole's periodic images. Each functional takes the same structure, which r²SCAN+rVV10 in our DFT code relaxed, mostly from a learned potential's proposal. Each element's binding energies are tied to one measured line, so the functionals' agreement on their size shows little, and it's their changes between members that test them. The runs have a frozen core, and on our test molecules r²SCAN's 2p shifts of Al, Si, P and S were on average 6 to 7% larger than all-electron PySCF's, by up to 0.6 eV, and some metals' were off by as large a share or more. A small shift whose initial- and final-state parts nearly cancel can be off by a larger one. A member with unlike atoms of an element gives the sort that its note names. Unless the quantity names an element, that atom can be of another element from one member to the next, as the one that binds comes first. Outside metals each face has its own zero, its vacuum level, so a change of binding energy between faces includes that of their potentials, and spectra wouldn't show it as it stands. Members can differ in their site and coverage, and their own records have the known errors."], "members": [{"member": "bare monoclinic HfO₂(-111)", "note": "2p3/2 of Si in SiF4, bonded to 4 F, and to O of the surface; its sort is unchecked against measurements", "r²SCAN": 108.93, "HSE06": 109.0, "PBEsol": 108.62}, {"member": "fluorinated monoclinic HfO₂(-111), with 18.3 F per nm²", "note": "2p3/2 of Si in SiF4, bonded to 4 F; its sort is unchecked against measurements", "r²SCAN": 111.59, "HSE06": 111.72, "PBEsol": 111.22}, {"member": "hydroxylated monoclinic HfO₂(-111), with 2.3 terminal OH and 2.3 bridging OH per nm²", "note": "2p3/2 of Si in SiF4, bonded to 4 F, and to 2 O of the surface; its sort is unchecked against measurements", "r²SCAN": 108.45, "HSE06": 108.5, "PBEsol": 108.12}], "agreement": {"margin": 0.1, "all methods": {"on_each_member's_sign": {"agree": 3, "disagree": 0}, "on_each_pair's_order": {"agree": 3, "disagree": 0}}, "HSE06 against r²SCAN": {"on_each_member's_sign": {"agree": 3, "disagree": 0}, "on_each_pair's_order": {"agree": 3, "disagree": 0}, "mean_difference": 0.0833, "mean_absolute_difference_as_percent_of_the_mean_size": 0.1, "mean_absolute_difference_in_changes_between_members_as_percent_of_their_mean_size": 2.5}, "PBEsol against r²SCAN": {"on_each_member's_sign": {"agree": 3, "disagree": 0}, "on_each_pair's_order": {"agree": 3, "disagree": 0}, "mean_difference": -0.337, "mean_absolute_difference_as_percent_of_the_mean_size": 0.3, "mean_absolute_difference_in_changes_between_members_as_percent_of_their_mean_size": 1.9}}}, {"quantity": "shift from free SiF4's Si bonded to 4 F, in eV", "methods_and_checks": ["Plane-wave PAW DFT in VASP 6.6.1, as the difference of total energies with and without a core hole, corrected on a surface for the hole's periodic images. Each functional takes the same structure, which r²SCAN+rVV10 in our DFT code relaxed, mostly from a learned potential's proposal. Each element's binding energies are tied to one measured line, so the functionals' agreement on their size shows little, and it's their changes between members that test them. The runs have a frozen core, and on our test molecules r²SCAN's 2p shifts of Al, Si, P and S were on average 6 to 7% larger than all-electron PySCF's, by up to 0.6 eV, and some metals' were off by as large a share or more. A small shift whose initial- and final-state parts nearly cancel can be off by a larger one. A member with unlike atoms of an element gives the sort that its note names. Unless the quantity names an element, that atom can be of another element from one member to the next, as the one that binds comes first. Outside metals each face has its own zero, its vacuum level, so a change of binding energy between faces includes that of their potentials, and spectra wouldn't show it as it stands. Members can differ in their site and coverage, and their own records have the known errors."], "members": [{"member": "bare monoclinic HfO₂(-111)", "note": "2p3/2 of Si in SiF4, bonded to 4 F, and to O of the surface; counted from free SiF4's Si bonded to 4 F; its sort is unchecked against measurements", "r²SCAN": -2.94, "HSE06": -2.97, "PBEsol": -2.97}, {"member": "fluorinated monoclinic HfO₂(-111), with 18.3 F per nm²", "note": "2p3/2 of Si in SiF4, bonded to 4 F; counted from free SiF4's Si bonded to 4 F; its sort is unchecked against measurements", "r²SCAN": -0.28, "HSE06": -0.25, "PBEsol": -0.37}, {"member": "hydroxylated monoclinic HfO₂(-111), with 2.3 terminal OH and 2.3 bridging OH per nm²", "note": "2p3/2 of Si in SiF4, bonded to 4 F, and to 2 O of the surface; counted from free SiF4's Si bonded to 4 F; its sort is unchecked against measurements", "r²SCAN": -3.43, "HSE06": -3.47, "PBEsol": -3.48}], "agreement": {"margin": 0.1, "all methods": {"on_each_member's_sign": {"agree": 3, "disagree": 0}, "on_each_pair's_order": {"agree": 3, "disagree": 0}}, "HSE06 against r²SCAN": {"on_each_member's_sign": {"agree": 3, "disagree": 0}, "on_each_pair's_order": {"agree": 3, "disagree": 0}, "mean_difference": -0.0133, "mean_absolute_difference_as_percent_of_the_mean_size": 1.5, "mean_absolute_difference_in_changes_between_members_as_percent_of_their_mean_size": 2.2}, "PBEsol against r²SCAN": {"on_each_member's_sign": {"agree": 3, "disagree": 0}, "on_each_pair's_order": {"agree": 3, "disagree": 0}, "mean_difference": -0.0567, "mean_absolute_difference_as_percent_of_the_mean_size": 2.6, "mean_absolute_difference_in_changes_between_members_as_percent_of_their_mean_size": 1.9}}}, {"quantity": "F 1s binding energy from the clean face's vacuum level, in eV", "methods_and_checks": ["Plane-wave PAW DFT in VASP 6.6.1, as the difference of total energies with and without a core hole, corrected on a surface for the hole's periodic images. Each functional takes the same structure, which r²SCAN+rVV10 in our DFT code relaxed, mostly from a learned potential's proposal. Each element's binding energies are tied to one measured line, so the functionals' agreement on their size shows little, and it's their changes between members that test them. The runs have a frozen core, and on our test molecules r²SCAN's 2p shifts of Al, Si, P and S were on average 6 to 7% larger than all-electron PySCF's, by up to 0.6 eV, and some metals' were off by as large a share or more. A small shift whose initial- and final-state parts nearly cancel can be off by a larger one. A member with unlike atoms of an element gives the sort that its note names. Unless the quantity names an element, that atom can be of another element from one member to the next, as the one that binds comes first. Outside metals each face has its own zero, its vacuum level, so a change of binding energy between faces includes that of their potentials, and spectra wouldn't show it as it stands. Members can differ in their site and coverage, and their own records have the known errors."], "members": [{"member": "bare monoclinic HfO₂(-111)", "note": "1s of F in SiF4, bonded to Si, and to Hf of the surface; the mean of 1 at 690.82 and 1 at 692.08 in r²SCAN; its sort is unchecked against measurements", "r²SCAN": 691.45, "HSE06": 691.39, "PBEsol": 691.39}, {"member": "fluorinated monoclinic HfO₂(-111), with 18.3 F per nm²", "note": "1s of F in SiF4, bonded to Si, and to Hf of the surface; its sort is unchecked against measurements", "r²SCAN": 694.37, "HSE06": 694.37, "PBEsol": 694.18}, {"member": "hydroxylated monoclinic HfO₂(-111), with 2.3 terminal OH and 2.3 bridging OH per nm²", "note": "1s of F in SiF4, bonded to Si, and to Hf of the surface; its sort is unchecked against measurements", "r²SCAN": 690.75, "HSE06": 690.68, "PBEsol": 690.69}], "agreement": {"margin": 0.1, "all methods": {"on_each_member's_sign": {"agree": 3, "disagree": 0}, "on_each_pair's_order": {"agree": 3, "disagree": 0}}, "HSE06 against r²SCAN": {"on_each_member's_sign": {"agree": 3, "disagree": 0}, "on_each_pair's_order": {"agree": 3, "disagree": 0}, "mean_difference": -0.0433, "mean_absolute_difference_as_percent_of_the_mean_size": 0.0, "mean_absolute_difference_in_changes_between_members_as_percent_of_their_mean_size": 1.9}, "PBEsol against r²SCAN": {"on_each_member's_sign": {"agree": 3, "disagree": 0}, "on_each_pair's_order": {"agree": 3, "disagree": 0}, "mean_difference": -0.103, "mean_absolute_difference_as_percent_of_the_mean_size": 0.0, "mean_absolute_difference_in_changes_between_members_as_percent_of_their_mean_size": 3.6}}}, {"quantity": "shift from free SiF4's F bonded to Si, in eV", "methods_and_checks": ["Plane-wave PAW DFT in VASP 6.6.1, as the difference of total energies with and without a core hole, corrected on a surface for the hole's periodic images. Each functional takes the same structure, which r²SCAN+rVV10 in our DFT code relaxed, mostly from a learned potential's proposal. Each element's binding energies are tied to one measured line, so the functionals' agreement on their size shows little, and it's their changes between members that test them. The runs have a frozen core, and on our test molecules r²SCAN's 2p shifts of Al, Si, P and S were on average 6 to 7% larger than all-electron PySCF's, by up to 0.6 eV, and some metals' were off by as large a share or more. A small shift whose initial- and final-state parts nearly cancel can be off by a larger one. A member with unlike atoms of an element gives the sort that its note names. Unless the quantity names an element, that atom can be of another element from one member to the next, as the one that binds comes first. Outside metals each face has its own zero, its vacuum level, so a change of binding energy between faces includes that of their potentials, and spectra wouldn't show it as it stands. Members can differ in their site and coverage, and their own records have the known errors."], "members": [{"member": "bare monoclinic HfO₂(-111)", "note": "1s of F in SiF4, bonded to Si, and to Hf of the surface; the mean of 1 at -3.75 and 1 at -2.49 in r²SCAN; counted from free SiF4's F bonded to Si; its sort is unchecked against measurements", "r²SCAN": -3.12, "HSE06": -3.17, "PBEsol": -3.14}, {"member": "fluorinated monoclinic HfO₂(-111), with 18.3 F per nm²", "note": "1s of F in SiF4, bonded to Si, and to Hf of the surface; counted from free SiF4's F bonded to Si; its sort is unchecked against measurements", "r²SCAN": -0.2, "HSE06": -0.18, "PBEsol": -0.35}, {"member": "hydroxylated monoclinic HfO₂(-111), with 2.3 terminal OH and 2.3 bridging OH per nm²", "note": "1s of F in SiF4, bonded to Si, and to Hf of the surface; counted from free SiF4's F bonded to Si; its sort is unchecked against measurements", "r²SCAN": -3.82, "HSE06": -3.87, "PBEsol": -3.84}], "agreement": {"margin": 0.1, "all methods": {"on_each_member's_sign": {"agree": 3, "disagree": 0}, "on_each_pair's_order": {"agree": 3, "disagree": 0}}, "HSE06 against r²SCAN": {"on_each_member's_sign": {"agree": 3, "disagree": 0}, "on_each_pair's_order": {"agree": 3, "disagree": 0}, "mean_difference": -0.0267, "mean_absolute_difference_as_percent_of_the_mean_size": 1.7, "mean_absolute_difference_in_changes_between_members_as_percent_of_their_mean_size": 1.9}, "PBEsol against r²SCAN": {"on_each_member's_sign": {"agree": 3, "disagree": 0}, "on_each_pair's_order": {"agree": 3, "disagree": 0}, "mean_difference": -0.0633, "mean_absolute_difference_as_percent_of_the_mean_size": 2.7, "mean_absolute_difference_in_changes_between_members_as_percent_of_their_mean_size": 3.6}}}, {"quantity": "shift from the substrate's own line, of a surface atom that the species has changed, in eV", "methods_and_checks": ["Plane-wave PAW DFT in VASP 6.6.1, as the difference of total energies with and without a core hole, corrected on a surface for the hole's periodic images. Each functional takes the same structure, which r²SCAN+rVV10 in our DFT code relaxed, mostly from a learned potential's proposal. Each element's binding energies are tied to one measured line, so the functionals' agreement on their size shows little, and it's their changes between members that test them. The runs have a frozen core, and on our test molecules r²SCAN's 2p shifts of Al, Si, P and S were on average 6 to 7% larger than all-electron PySCF's, by up to 0.6 eV, and some metals' were off by as large a share or more. A small shift whose initial- and final-state parts nearly cancel can be off by a larger one. A member with unlike atoms of an element gives the sort that its note names. Unless the quantity names an element, that atom can be of another element from one member to the next, as the one that binds comes first. Outside metals each face has its own zero, its vacuum level, so a change of binding energy between faces includes that of their potentials, and spectra wouldn't show it as it stands. Members can differ in their site and coverage, and their own records have the known errors."], "members": [{"member": "bare monoclinic HfO₂(-111)", "note": "4f7/2 of surface Hf bonded to 6 O, and to F of the species; its sort is unchecked against measurements", "r²SCAN": 0.23, "HSE06": 0.26, "PBEsol": 0.22}, {"member": "fluorinated monoclinic HfO₂(-111), with 18.3 F per nm²", "note": "4f7/2 of surface Hf bonded to 3 O and 4 F, and to F of the species; its sort is unchecked against measurements", "r²SCAN": 1.1, "HSE06": 1.15, "PBEsol": 1.05}, {"member": "hydroxylated monoclinic HfO₂(-111), with 2.3 terminal OH and 2.3 bridging OH per nm²", "note": "4f7/2 of surface Hf bonded to 6 O, and to F of the species; its sort is unchecked against measurements", "r²SCAN": 0.32, "HSE06": 0.35, "PBEsol": 0.31}], "agreement": {"margin": 0.1, "all methods": {"on_each_member's_sign": {"agree": 3, "disagree": 0}, "on_each_pair's_order": {"agree": 2, "disagree": 0, "too_close_to_tell": 1}}, "HSE06 against r²SCAN": {"on_each_member's_sign": {"agree": 3, "disagree": 0}, "on_each_pair's_order": {"agree": 2, "disagree": 0, "too_close_to_tell": 1}, "mean_difference": 0.0367, "mean_absolute_difference_as_percent_of_the_mean_size": 6.7, "mean_absolute_difference_in_changes_between_members_as_percent_of_their_mean_size": 2.3}, "PBEsol against r²SCAN": {"on_each_member's_sign": {"agree": 3, "disagree": 0}, "on_each_pair's_order": {"agree": 2, "disagree": 0, "too_close_to_tell": 1}, "mean_difference": -0.0233, "mean_absolute_difference_as_percent_of_the_mean_size": 4.2, "mean_absolute_difference_in_changes_between_members_as_percent_of_their_mean_size": 4.6}}}]}